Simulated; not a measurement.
{"formula": "ZnTe", "space_group": "P6_3mc", "property": "point defect", "of": {"defect": "Te on Zn's site", "site": ["Zn", "2b", "1/3", "2/3", 0.7499]}, "method": {"name": "HSE06 supercell at one k-point, with the atoms held where r²SCAN+rVV10 left them after a search in PBEsol, and corrected for its size", "program": "VASP 6.6.1, with our DFT code for the band gap and the permittivities, and pydefect 0.10.1 for the correction"}, "notes": ["Charges from +4 to −2 were calculated, in a supercell of 112 atoms whose images lie 11.4 Å apart. There, at one mean-value k-point, away from Γ, VASP relaxed 31 defect structures with PBEsol, and then, with r²SCAN+rVV10, the best at each charge that the defect held. A relaxation stops, often at its first step in the second functional, once it is predicted to gain under 4 meV more in the first or 8 meV in the second, and that gain is counted. One that runs out of steps may have up to 50 meV left. The size correction (after Kumagai and Oba) uses a static permittivity of 10.2 to 10.3 by axis. Of three sites it is on the one that is lowest at a charge of +4, by 0.09 and 0.09 eV in PBEsol. Its other charges were started only there, and on another site its levels may differ. Of the four sites that Zn has, only three were calculated.", "Only the nearest neighbours are listed, so longer bonds may be left out.", "The remaining notes are on the crystal's structure and ground state.", "A crystal with this formula and space group has been made, but this one began from another, predicted structure, and needn't have the same arrangement of atoms.", "The gap in r²SCAN+rVV10 is typically 20 to 30% too narrow, by our tests.", "With spin–orbit coupling a gap in r²SCAN+rVV10 is usually too narrow, so it needn't be nearer the real one than the gap without."], "caution": "Some of these results are doubtful; see the notes after them.", "values": {"host_band_gap_eV": 2.33, "stable_charges": [2, 1, 0, -2], "transition_levels": [{"charges": "+2/+1", "above_valence_band_eV": 0.16, "below_conduction_band_eV": 2.17}, {"charges": "+1/0", "above_valence_band_eV": 0.42, "below_conduction_band_eV": 1.91}, {"charges": "0/-2", "above_valence_band_eV": 1.51, "below_conduction_band_eV": 0.82}]}, "structure": {"cell": {"a": 4.297, "c": 28.127}, "sites": [["Zn", "2a", 0, 0, 0], ["Zn", "2b", "1/3", "2/3", 0.1248], ["Zn", "2b", "1/3", "2/3", 0.3752], ["Zn", "2b", "1/3", "2/3", 0.7499], ["Te", "2a", 0, 0, 0.0936], ["Te", "2b", "1/3", "2/3", 0.2184], ["Te", "2b", "1/3", "2/3", 0.4687], ["Te", "2b", "1/3", "2/3", 0.8438]], "relaxed_in": "r²SCAN+rVV10", "starting_structure": "a guess, made by putting other elements into another crystal's structure, and relaxing or resizing it with learned potentials"}, "ground_state": {"method": "r²SCAN+rVV10", "program": "our DFT code", "energy_above_hull_meV_per_atom": 0, "magnetic_order": "none"}, "notes_on_the_results": {"notes": ["VASP then ran HSE06 on five of the defect's structures and on the perfect cell, with the atoms held. Those are the states that were stable in r²SCAN or might become so, and the hybrid hasn't tested any other charge. The valence-band top is the perfect cell's highest level, moved by r²SCAN's step from its k-point to the true top, and the gap of 2.3 eV is HSE06's by our DFT code. These values leave out spin–orbit coupling, which narrows the ground state's gap by 0.27 eV.", "As the Fermi level rises through the gap, the defect's charge goes from +2 to +1, then 0, then −2. (+2/+1) lies 0.16 eV above the valence-band top and 2.17 eV below the conduction-band bottom. (+1/0) lies 0.42 eV above the valence-band top and 1.91 eV below the conduction-band bottom. (0/−2) lies 1.51 eV above the valence-band top and 0.82 eV below the conduction-band bottom. It takes more than one electron at once (negative U), and there the charge −1 lies 0.11 eV higher.", "Counting from the valence-band top, the study from r²SCAN+rVV10's energies, in the same gap, has (+2/+1) at 0.16 eV; (+1/0) at 0.48 eV; (0/−2) at 1.43 eV.", "At a charge of +2, it has 4 Te at 2.94 to 2.98 Å, where Zn had 4 Te at 2.64 Å. At a charge of +1, with one unpaired electron and 83% of the atoms' spin on two Te, it has 4 Te at 2.90 to 3.34 Å, where Zn had 4 Te at 2.64 Å, and lies 0.7 Å off the site. At a charge of 0, it has 3 Te at 2.89 Å, where Zn had 4 Te at 2.64 Å (of which 1 Te is now 3.64 Å away), and lies 1.0 Å off the site. At a charge of −2, it has 1 Zn at 2.58 Å and 2 Te at 2.76 to 2.99 Å, where Zn had 4 Te at 2.64 Å (of which 2 Te are now 3.61 to 3.64 Å away), and lies 1.6 Å off the site, and one Te atom has moved 1.2 Å away from the defect's site.", "That near the valence-band top, and at so high a charge, (+2/+1) may not lie in the gap at all, given the error of the correction for the cell's size.", "Another form of this crystal is 1 meV per atom lower, so this one may be unstable to a distortion that this supercell can't hold."], "on_the_method": {"known_error": "This sort of defect wasn't checked systematically, but donors' levels deeper than 0.1 eV were 0.3 eV from measured ones on average, and anion vacancies' 0.5 eV."}}, "run_times": {"this_property": ["Our DFT code, r²SCAN single point, 2 runs (16 atoms): 14 s (27 k-points) and 42 s (162 k-points) on 4 vCPUs (AMD EPYC).", "Our DFT code, r²SCAN single point with band energies (16 atoms, 27 k-points, bands at 32 k-points): 18 s on 16 vCPUs (AMD EPYC).", "Our DFT code, r²SCAN single point with band energies (16 atoms, 27 k-points, bands at 3 k-points): 12 s on 4 vCPUs (AMD EPYC).", "Our DFT code, HSE06 single point with band energies (16 atoms, 27 k-points, bands at 1 k-point): 2.3 min on 16 vCPUs (Intel Xeon).", "Our DFT code, r²SCAN single point with band energies (16 atoms, 49 k-points, bands at 4 k-points): 15 s on 4 vCPUs (Intel Xeon).", "Our DFT code, r²SCAN DFPT Γ-point phonons, permittivity and Born charges with their ground state (16 atoms, 49 k-points, 200-point k-mesh for the density and further k-points of its own for the field's response): 2.6 min on 16 vCPUs (Intel Xeon).", "pydefect, finite-size charge corrections, 32 runs: 2 to 4 s each on 4 vCPUs (AMD EPYC), summing to 85 s.", "Its runs, timed or not, include those on the perfect crystal, and the semilocal search for the defect's structures."]}}